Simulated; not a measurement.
{"formula": "Ba3Mg7Sn4", "space_group": "C2/m", "property": "plasma frequency and Fermi velocity", "method": {"name": "r²SCAN", "program": "The DFT code and BoltzTraP2 26.3.1", "known_error": "In our tests on 28 metals, its plasma frequencies missed the measured ones by 13% in the median and were mostly too high, most of all in the magnets Fe and FeSn, at 1.7 and 2.6 times the measured."}, "notes": ["BoltzTraP2 interpolated the bands from 182 irreducible k-points. The sums over the Fermi surface are at 300 K, without spin–orbit coupling. The plasma frequency is Drude's, unscreened. All electrons are taken to have one mean free path λ, which isn't calculated. Correlations that make electrons heavier are left out."], "structure": {"cell": {"a": 18.46, "b": 4.908, "c": 11.073, "beta": 125.04}, "sites": [["Ba", "2a", 0, 0, 0], ["Ba", "4i", 0.3029, 0, 0.3008], ["Mg", "2c", 0, 0, 0.5], ["Mg", "4i", 0.1586, 0, 0.4279], ["Mg", "4i", 0.3239, 0, 0.9774], ["Mg", "4i", 0.4951, 0, 0.696], ["Sn", "4i", 0.1265, 0, 0.8431], ["Sn", "4i", 0.346, 0, 0.7234]], "relaxed_in": "r²SCAN", "starting_structure": "a calculated one from the Alexandria database"}, "values": {"plasma_frequency_eV": 2.01, "rms_fermi_velocity_1e5_m_per_s": 3.74, "resistivity_times_mean_free_path_1e-16_ohm_m2": 49.4, "lowest_plasma_frequency_eV": 1.52, "highest_plasma_frequency_eV": 2.38, "resistivity_times_mean_free_path_along_best_axis_1e-16_ohm_m2": 38.4, "resistivity_times_mean_free_path_along_worst_axis_1e-16_ohm_m2": 75.4}, "ground_state": {"method": "r²SCAN", "program": "dft", "energy_above_hull_meV_per_atom": 46, "magnetic_order": "none"}, "notes_on_the_results": {"notes": ["The plasma frequency is 2.38 eV along b, 2.02 at 22° from the normal to the ab plane and 1.52 at 2° from [10−1], with a root mean square of 2.01. On their own k-mesh, these sums have 0.32 states per eV and atom at the Fermi level.", "The resistivity times λ is 38.4 × 10⁻¹⁶ Ω m² along b, 46.6 at 21° from the normal to the ab plane and 75.4 along [10−1], with a harmonic mean of 49.4."]}, "run_times": {"this_property": ["r²SCAN single point with band energies, 3 runs (14 atoms, 120 k-points): from 15 s (bands at 58 k-points) to 30 s (bands at 320 k-points) on 16 vCPUs (AMD EPYC), summing to 70 s.", "BoltzTraP2, band interpolation and Boltzmann transport, 2 runs (14 atoms): 3 s (5 bands, 58 irreducible k-points) and 3 s (6 bands, 182 irreducible k-points) on 4 vCPUs (AMD EPYC).", "Together these used 19 vCPU-minutes."]}}